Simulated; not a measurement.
{"guest": "F", "face": "Ni(111)", "about": "F in place of Ni, from the face inwards. That bears on whether it gathers at the face of a growing film of Ni, or is buried in it.", "method": "Plane-wave PAW DFT in VASP 6.6.1, with its usual datasets at 450 eV. rev-vdW-DF2 made the structures, from the proposals of the learned potential PET-MAD. RPBE, BEEF-vdW and r²SCAN+rVV10 are single points on those, with all lengths scaled to each one's own lattice. The face is an ideal one, in a small cell with no other defect, and energies are electronic unless they say otherwise. The slab is Ni54, 10.1 Å thick with its lowest 18 atoms held, in a cell of 0.48 nm² by 23.6 Å. Its k-mesh is 3×3 for structures and 5×5 for energies, which are extrapolated from a Gaussian smearing of 0.2 eV, and have a dipole correction. The slab is a ferromagnet in every run, and rev-vdW-DF2's nonlocal term has its form for spin. Against rev-vdW-DF2's, lengths are +1.8% in RPBE, +1.2% in BEEF-vdW, -0.6% in r²SCAN+rVV10. The guest is counted from HF less ½ H2, in the gas, and the atom that it replaces from ferromagnetic solid Ni.", "search": "One Ni atom was replaced in each of 3 of its planes. At each site, PET-MAD relaxed 32 starts up to 1.5 Å off the site, and DFT the lowest one or two that stayed within 2.4 Å of it and left the other atoms on theirs. Any structure in which whole planes of the film had slid was set aside, even if lower, since these values are for the unfaulted film. The guest may be lower between the atoms, on top of the face, or where a neighbour has filled the site, none of which is sought here, and nor is any barrier.", "known_errors": ["Our check against measurements, mostly quoted ones, had only lone atoms in pure metals, with no halogen and only two on a lattice site. It added the interstitials' zero-point energies. For the deepest H's energy against the enthalpy of solution in the bulk, in 14 cases (H), rev-vdW-DF2 was off by a mean 0.11 eV (24% of their mean size), and by 21% in the changes between them, which met our mark. The first figure is 42% in RPBE, 52% in BEEF-vdW and 23% in r²SCAN+rVV10. For the face's state against the deepest, beside the enthalpy of segregation, in 15 cases (C, S, Si and H), rev-vdW-DF2 was off by a mean 0.29 eV (23% of their mean size), and by 56% in the changes between them, which missed our mark. The first figure is 25% in RPBE, 25% in BEEF-vdW and 30% in r²SCAN+rVV10. Those on a lattice site were off by 0.70 eV (50%) and 0.75 eV (79%), against measurements that we had marked beforehand as weak.", "In random samples, the differences between a case's states and tops moved by a mean 0.01 eV (1% of their mean size) and at most 0.10 eV, in 174 cases, with two more k-points each way in rev-vdW-DF2. Lone atoms' formation energies then moved by a mean 0.01 eV (1% of their mean size) and at most 0.14 eV, in 171 cases. The Bader charges' grid wasn't tested.", "Our DFT code, a second code with its own datasets, differed on the energies between states and tops by a mean 0.02 eV (1% of their mean size) and at most 0.14 eV, in 122 cases, and in r²SCAN+rVV10 by a mean 0.02 eV (1% of their mean size) and at most 0.15 eV, in 122 cases. It didn't repeat the formation energies.", "On lattice sites, a larger slab moved those differences in rev-vdW-DF2 by a mean 0.11 eV (13% of their mean size) and at most 0.53 eV, in 18 cases, and the formation energies by a mean 0.09 eV (5% of their mean size) and at most 0.59 eV, in 20 cases.", "Between the atoms, a larger slab moved those differences in rev-vdW-DF2 by a mean 0.08 eV (4% of their mean size) and at most 0.37 eV, in 9 cases, and the formation energies by a mean 0.05 eV (4% of their mean size) and at most 0.20 eV, in 9 cases.", "With three times the starts, on the same potential, 1 of 119 states and 1 of 15 tops were new or over 0.05 eV lower."], "sites": [{"site_under_the_outermost_atoms_Å": 0.0, "the_guest_lies": "beside or over the vacancy, rather than in it", "formation_energy_eV": {"rev-vdW-DF2": 0.52, "RPBE": 0.68, "BEEF-vdW": 0.43, "r²SCAN+rVV10": 0.36, "range": "0.32 eV, 64% of their mean size", "signs": "agree"}, "energy_over_that_at_4.0_Å_eV": {"rev-vdW-DF2": -2.51, "RPBE": -2.59, "BEEF-vdW": -2.5, "r²SCAN+rVV10": -2.69, "range": "0.19 eV, 7% of their mean size", "signs": "agree"}, "in_rev-vdW-DF2": {"move_off_the_site_Å": 2.1, "height_over_the_clean_face's_outermost_atoms_Å": 1.38, "nearest_neighbours_Å": {"Ni": [1.92, 1.92]}, "bader_charge_e": -0.64, "largest_move_of_a_film_atom_Å": 0.07, "change_of_the_cell's_moment_μB": -0.2, "it_and_its_neighbours_Å": "F 0.00 0.00 1.38; Ni 1.12 0.83 0.05; Ni -0.16 -1.38 0.05"}}, {"site_under_the_outermost_atoms_Å": 2.0, "the_guest_lies": "in the site", "formation_energy_eV": {"rev-vdW-DF2": 2.89, "RPBE": 3.13, "BEEF-vdW": 2.8, "r²SCAN+rVV10": 2.74, "range": "0.39 eV, 13% of their mean size", "signs": "agree"}, "energy_over_that_at_4.0_Å_eV": {"rev-vdW-DF2": -0.14, "RPBE": -0.14, "BEEF-vdW": -0.13, "r²SCAN+rVV10": -0.32, "range": "0.19 eV, 104% of their mean size", "signs": "agree"}, "in_rev-vdW-DF2": {"move_off_the_site_Å": 0.47, "height_over_the_clean_face's_outermost_atoms_Å": -2.47, "nearest_neighbours_Å": {"Ni": [2.15, 2.15, 2.16, 2.53, 2.53, 2.54, 2.54, 2.55, 2.55]}, "bader_charge_e": -0.7, "largest_move_of_a_film_atom_Å": 0.06, "change_of_the_cell's_moment_μB": 0.1, "it_and_its_neighbours_Å": "F 0.00 0.00 -2.47; Ni -0.01 -1.47 -4.04; Ni 1.27 0.74 -4.04; Ni -1.28 0.74 -4.04; Ni 1.24 -2.15 -1.96; Ni 2.48 0.01 -1.96; Ni -1.25 -2.15 -1.96; Ni 1.24 2.16 -1.96; Ni -2.50 0.01 -1.96; Ni -1.25 2.16 -1.96"}}, {"site_under_the_outermost_atoms_Å": 4.0, "the_guest_lies": "in the site", "formation_energy_eV": {"rev-vdW-DF2": 3.03, "RPBE": 3.27, "BEEF-vdW": 2.93, "r²SCAN+rVV10": 3.05, "range": "0.34 eV, 11% of their mean size", "signs": "agree"}, "in_rev-vdW-DF2": {"move_off_the_site_Å": 0.27, "height_over_the_clean_face's_outermost_atoms_Å": -4.28, "nearest_neighbours_Å": {"Ni": [2.29, 2.29, 2.29, 2.51, 2.51, 2.51, 2.51, 2.51, 2.51, 2.72, 2.72, 2.72]}, "bader_charge_e": -0.71, "largest_move_of_a_film_atom_Å": 0.04, "change_of_the_cell's_moment_μB": 0.1, "it_and_its_neighbours_Å": "F 0.00 0.00 -4.28; Ni 1.26 0.73 -6.05; Ni -1.26 0.73 -6.05; Ni 0.00 -1.46 -6.05; Ni 2.49 0.00 -3.99; Ni 1.25 -2.16 -3.99; Ni 1.24 2.16 -3.99; Ni -1.24 2.16 -3.99; Ni -1.25 -2.16 -3.99; Ni -2.49 0.00 -3.99; Ni -1.23 -0.71 -1.97; Ni 1.23 -0.71 -1.97; Ni 0.00 1.42 -1.97"}}], "run_times": ["a search with the learned potential PET-MAD, 4 runs (54 atoms): 57 to 84 s each on 16 vCPUs (AMD EPYC, Intel Xeon).", "rev-vdW-DF2 single point on a slab in our DFT code, 4 runs (54 atoms): 129 to 219 s each on 16 vCPUs (AMD EPYC, Intel Xeon).", "r²SCAN+rVV10 single point on a slab in our DFT code, 4 runs (54 atoms): 301 to 629 s each on 16 vCPUs (AMD EPYC, Intel Xeon)."]}